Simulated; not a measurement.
{"formula": "KCa(NH2)3", "space_group": "P2_1/c", "property": "relaxed structure and formation energy", "method": {"name": "r²SCAN", "program": "dft", "known_error": "On compounds other than oxides and halides in our tests, it missed measured formation enthalpies by 0.06 eV per atom and volumes by 1.6% on average. Its competing phases and elements may have used one too. Put on one zero, their energies agreed within 0.13 meV per atom in nine of ten, but about one magnetic run in fifty ended in another state."}, "notes": ["The hull is built from a list of measured and predicted phases of these elements, in the same method. Most of those were relaxed by a learned potential and then loosely by DFT, which in a few left the potential's cell as it was.", "The formation energy leaves out zero-point energy, which matters with so much hydrogen, and in our tests those of compounds rich in N–H bonds lay 0.06 to 0.19 eV per atom below their measured enthalpies.", "A label such as N1 counts that element's sites, in the structure's order.", "The formation energy is relative to bcc K, fcc Ca, N₂ molecules and H₂ molecules.", "Our list of phases has no other structure of this formula, so none was compared.", "The gap in r²SCAN is typically 20 to 30% too narrow, by our tests."], "values": {"formation_energy_eV_per_atom": -0.592, "energy_above_hull_meV_per_atom": 0, "cohesive_energy_eV_per_atom": 3.44, "band_gap_eV": 2.74, "gap_is_direct": false, "least_direct_gap_eV": 2.8, "density_g_per_cm3": 1.75, "volume_Å3_per_atom": 10.99, "magnetic_order": "none", "dimensions_of_bonding": 3, "is_polar": false, "nearest_neighbours_Å": {"N–H": 1.02, "Ca–N": 2.45, "K–N": 2.87}, "neighbours": {"K": "6 N at 2.87 to 3.34 Å [2 more N at 3.84 to 3.87 Å]", "Ca": "6 N at 2.45 to 2.55 Å [CaN₆ octahedron, angles 78 to 110°]", "N1": "2 H at 1.02 Å (103° apart), 2 Ca at 2.45 and 2.53 Å (Ca–N–Ca 84°) and 2 K at 2.96 and 3.34 Å", "N2 and N3": "2 H at 1.02 Å (101 to 102° apart), 2 Ca at 2.45 to 2.55 Å (Ca–N–Ca 83 to 84°) and 2 K at 2.87 to 3.03 Å", "H1": "1 N at 1.02 Å, facing 1 N at 3.10 Å (N–H···N 132°, beyond van der Waals contact)", "H2, H4 and H6": "1 N at 1.02 Å, facing 1 N at 2.81 to 2.95 Å (N–H···N 120 to 156°, beyond van der Waals contact)", "H3": "1 N at 1.02 Å", "H5": "1 N at 1.02 Å, facing 1 N at 2.58 Å (N–H···N 162°)"}, "shortest_distances_of_other_pairs_Å": {"Ca–Ca": 3.33, "K–Ca": 3.49, "K–K": 3.78}, "lowest_mixture_of_other_formulas": [{"formula": "Ca(NH2)2", "space_group": "P2_1/c", "share_of_atoms": 0.636, "formation_energy_eV_per_atom": -0.68, "structure_is_from": "the Materials Project"}, {"formula": "KNH2", "space_group": "P2_1/m", "share_of_atoms": 0.364, "formation_energy_eV_per_atom": -0.421, "structure_is_from": "the Materials Project"}], "energy_above_that_mixture_meV_per_atom": -6}, "measured": ["Measured: density 1.7 g/cm³ (single crystal, measured density).", "Measured: volume 11.40 Å³/atom (diffraction)."], "structure": {"cell": {"a": 6.638, "b": 11.503, "c": 6.643, "beta": 107.51}, "sites": [["K", "4e", 0.2485, 0.088, 0.1132], ["Ca", "4e", 0.3389, 0.7382, 0.5857], ["N", "4e", 0.0917, 0.6644, 0.7643], ["N", "4e", 0.303, 0.5895, 0.3132], ["N", "4e", 0.4011, 0.1711, 0.567], ["H", "4e", 0.0557, 0.5921, 0.8355], ["H", "4e", 0.0462, 0.2106, 0.7732], ["H", "4e", 0.1453, 0.5902, 0.2318], ["H", "4e", 0.2477, 0.1626, 0.5658], ["H", "4e", 0.3457, 0.5088, 0.2773], ["H", "4e", 0.4468, 0.0863, 0.5638]], "relaxed_in": "r²SCAN", "before_relaxation": {"source": "a calculated one from the Materials Project", "space_group": "P2_1/c", "cell": {"a": 6.684, "b": 11.871, "c": 6.612, "beta": 106.56}, "sites": [["K", "4e", 0.2377, 0.0919, 0.1329], ["Ca", "4e", 0.3179, 0.7379, 0.5842], ["N", "4e", 0.0602, 0.6759, 0.7669], ["N", "4e", 0.3039, 0.5865, 0.3319], ["N", "4e", 0.4309, 0.1677, 0.5788], ["H", "4e", 0.02, 0.6084, 0.8447], ["H", "4e", 0.0809, 0.2155, 0.7965], ["H", "4e", 0.1564, 0.5723, 0.232], ["H", "4e", 0.2822, 0.17, 0.5954], ["H", "4e", 0.3746, 0.5106, 0.3242], ["H", "4e", 0.4627, 0.0829, 0.5867]]}}, "notes_on_the_results": {"notes": ["DFT reaches this structure both by itself and after a learned potential has taken the relaxation's first steps. No distortion of lower symmetry was looked for, except any that an order of spins or orbitals brings, so the crystal may be unstable against one.", "Through its 6 N, Ca shares faces with 2 Ca. That count leaves out K.", "The relaxed crystal is itself among the listed phases, one from the Materials Project, and the Materials Project or the COD lists a sample in its space group.", "No moments survive from a start with parallel spins.", "The band gap is indirect, from the zone-boundary point k = (0.5, 0, 0) to Γ. The least direct gap lies at Γ. Here k is in the reciprocal axes of the conventional cell."]}, "run_times": {"relaxation_and_ground_state": ["The learned potential PET-MAD, first guess at the structure, which DFT may not use (44 atoms): 17 s on 4 vCPUs (AMD EPYC).", "r²SCAN single point, 3 runs (44 atoms): from 10 s (18 k-points, spin-polarised) to 14 s (84 k-points) on 16 vCPUs (AMD EPYC), summing to 35 s.", "r²SCAN relaxation, 2 runs (44 atoms): 10 s (12 k-points, 6 steps) and 20 s (18 k-points, 8 steps) on 16 vCPUs (AMD EPYC).", "r²SCAN single point with band energies, 2 runs (44 atoms, 18 k-points): 9 s (bands at 20 k-points) and 18 s (bands at 81 k-points) on 16 vCPUs (AMD EPYC).", "Together these used 26 vCPU-minutes."]}}